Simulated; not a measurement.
{"conductor": "Rh (fcc)", "boundary": "Σ59 (553)[1-10] symmetric tilt boundary", "disorientation_deg": 46.0, "series": ["The resistance of grain boundaries in Rh (fcc): symmetric tilt about [1-10]", "The resistance of the Σ59 (553)[1-10] symmetric tilt boundary in cubic conductors"], "method": "Landauer transmission at zero bias between two semi-infinite perfect crystals, from plane-wave PAW DFT in our DFT code, in r²SCAN, PBEsol and LAK (the meta-GGA of Lebeda, Aschebrock and Kümmel), all on one structure. The junction's potential comes from a slab of 97 atoms, with about 15 Å or more of each crystal, k-points that span 38 Å or more, a Gaussian smearing of 0.1 eV and no search for lower electronic states. The program then solved that slab again with Fermi–Dirac occupations at 300 K, on k-points that it chose for an error of 1% in the resistance (300 inequivalent ones in r²SCAN, where the table of runs counts the first run's). Each crystal's potential comes from a bulk run of its own. The plane waves fade out smoothly around 450 eV in r²SCAN, 360 eV in PBEsol and 570 eV in LAK. The conductance per area, G, is averaged over the electrons' energies at 300 K, with the atoms at rest, and is summed over 437 inequivalent k-points in r²SCAN, which the program refined. With G₁ and G₂ the perfect crystals' ballistic conductances, the specific resistance is 1/G − (1/G₁ + 1/G₂)/2, a formula that takes the arriving electrons' directions to be randomised. 1 fΩ m² is 10⁻¹⁵ Ω m².", "structure_found_by": "The clean boundary is flat, ordered and at 0 K. 1,647 trials on interatomic potentials, ranked by the learned potential PET-MAD, proposed its forms. r²SCAN relaxed the best in a periodic bicrystal, whose boundaries are about 13 Å apart, and this is the lowest that ended soundly, or the simplest that ties with it. It was then set between two perfect crystals at r²SCAN's lattice, which were held at the offset of that bicrystal's grains, and r²SCAN relaxed the 19 Å between them again, in a slab with about 7 Å or more of each.", "tests": "On 15 ordered grain boundaries in 11 conductors, 25 Å of each crystal in the slab changed the resistance by at most 0.5%. Relaxing a region about 10 Å thicker around each of those boundaries changed its resistance by at most 2%. As a second code, SIESTA with TBtrans repeated 200 of our smaller ordered boundaries in PBEsol, on the same structures and by the same formula. Of those, 95 had a guest, and 183 were drawn at random. It gave no result on 2 more. Our DFT code's whole resistance differed from SIESTA's by a median 1.3%, and by at most 20%.", "lab_check": "This method missed its lab check. As a share of what measured polycrystals show for each boundary crossed, which is itself uncertain by up to twofold, the median resistance of clean coincidence boundaries was about 90% in Al, 20% in Cu and 20% in Ni. Against less certain measurements it was about 50% in Au and 80% in Mo. Aluminium's coherent twin resisted 9 times as much as in its one measurement, in each of two programs. Earlier studies by this method missed too, as real boundaries in bulk metals resisted more than the calculated ones.", "results": {"r²SCAN": {"specific_resistance_fOhm_m2": 0.376, "conductance_per_fOhm_m2": 1.217, "perfect_crystal's_ballistic_conductance_per_fOhm_m2": 2.24, "percent_of_channels_reflected": 45.7, "program's_estimate_of_the_k_sum's_error_in_the_conductance_percent": 0.8}, "PBEsol": {"specific_resistance_fOhm_m2": 0.385, "conductance_per_fOhm_m2": 1.199, "perfect_crystal's_ballistic_conductance_per_fOhm_m2": 2.23, "percent_of_channels_reflected": 46.2, "program's_estimate_of_the_k_sum's_error_in_the_conductance_percent": 0.9}, "LAK": {"specific_resistance_fOhm_m2": 0.363, "conductance_per_fOhm_m2": 1.243, "perfect_crystal's_ballistic_conductance_per_fOhm_m2": 2.26, "percent_of_channels_reflected": 45.1, "program's_estimate_of_the_k_sum's_error_in_the_conductance_percent": 0.9}}, "range_across_methods_as_percent_of_their_mean": 5.9, "resistivity_that_one_such_boundary_across_a_line_every_10_nm_would_add_uOhm_cm": {"r²SCAN": 3.76, "PBEsol": 3.85, "LAK": 3.63}, "copper_calculated_likewise": {"boundary": "Σ59 (553)[1-10] symmetric tilt boundary", "specific_resistance_fOhm_m2": {"r²SCAN": 0.211, "PBEsol": 0.21, "LAK": 0.215}, "this_boundary's_over_that": {"r²SCAN": 1.8, "PBEsol": 1.8, "LAK": 1.7}}, "the_boundary": {"about": "In r²SCAN, for the clean boundary in the periodic bicrystal. A bond joins atoms within 3.24 Å. An atom is disturbed if its neighbours lie, as a root mean square, over a tenth of the shortest bond from their places in either grain.", "lattice_constants_A": [3.801, 3.801, 3.801], "energy_J_m2": 1.298, "excess_volume_A3_per_A2": 0.27, "repeat's_area_A2": 27.7, "the_boundary's_plane_is": "no mirror or glide plane", "disturbed_atoms_per_nm2": 36.1, "net_bonds_missing_per_nm2": 18.0, "shortest_distances_A": {"bicrystal": {"Rh–Rh": 2.47}, "bulk": {"Rh–Rh": 2.69}}}, "its_electrons": {"method": "r²SCAN", "percent_reflected_at_0.15_eV_below_the_Fermi_level_at_it_and_0.15_eV_above": [47, 46, 46], "least_and_most_Bader_charge_e": {"between_the_crystals": {"Rh": [-0.03, 0.03]}, "in_the_lower_crystal": {"Rh": 0.0}}}, "structure": {"repeat_in_the_plane_A": [[2.6874, 0.0, 0.0], [1.3437, 10.3213, 0.0]], "lower_crystal": {"fills_the_heights_below_A": 3.146, "vectors_A": [[-2.6874, 0.0, 0.0], [1.3437, -10.3213, 0.0], [-1.3437, 2.2742, 0.4948]], "atoms_A": [["Rh", 0.672, 2.086, 6.363]]}, "atoms_between_A": [["Rh", 3.359, 9.08, 3.392], ["Rh", 0.672, 1.032, 3.887], ["Rh", 2.016, 3.305, 4.386], ["Rh", 3.359, 5.579, 4.881], ["Rh", 2.016, 7.865, 5.378], ["Rh", 3.359, 10.137, 5.869], ["Rh", 0.672, 2.079, 6.359], ["Rh", 2.016, 4.342, 6.866], ["Rh", 3.359, 6.636, 7.329], ["Rh", 2.016, 8.921, 7.851], ["Rh", 2.016, 0.87, 8.365], ["Rh", 0.672, 3.101, 8.851], ["Rh", 2.016, 5.431, 9.285], ["Rh", 3.359, 7.692, 9.805], ["Rh", 2.016, 9.978, 10.337], ["Rh", 2.016, 1.847, 10.977], ["Rh", 0.672, 4.169, 11.179], ["Rh", 2.016, 6.545, 11.799], ["Rh", 3.359, 8.732, 12.237], ["Rh", 2.016, 4.554, 13.307], ["Rh", 0.672, 2.256, 13.368], ["Rh", 2.016, 0.096, 14.042], ["Rh", 2.016, 7.993, 14.432], ["Rh", 3.359, 5.812, 15.132], ["Rh", 2.016, 3.468, 15.572], ["Rh", 0.672, 1.224, 16.025], ["Rh", 3.359, 9.27, 16.473], ["Rh", 2.016, 7.038, 17.048], ["Rh", 0.672, 4.726, 17.541], ["Rh", 2.016, 2.446, 18.03], ["Rh", 0.672, 0.175, 18.485], ["Rh", 3.359, 8.241, 19.006], ["Rh", 2.016, 5.959, 19.501], ["Rh", 0.672, 3.679, 19.989], ["Rh", 2.016, 1.401, 20.493], ["Rh", 2.016, 9.459, 20.971], ["Rh", 3.359, 7.182, 21.483]], "upper_crystal": {"fills_the_heights_above_A": 21.726, "vectors_A": [[2.6874, 0.0, 0.0], [-1.3437, 10.3213, 0.0], [1.3437, -2.2742, 0.4948]], "atoms_A": [["Rh", 3.359, 8.235, 19.004]]}}, "run_times": ["r²SCAN relaxation between two leads, in our DFT code (65 atoms): 9 s on one H200.", "r²SCAN transmission in our DFT code (97 atoms): 324 s on one H200.", "PBEsol transmission in our DFT code (97 atoms): 266 s on one H200.", "LAK transmission in our DFT code (97 atoms): 480 s on one H200."]}